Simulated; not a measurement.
{"formula": "C18H18SiSn", "space_group": "P-1", "property": "electric field gradients and quadrupole couplings", "method": {"name": "r²SCAN+rVV10", "program": "dft", "known_error": "In our tests on 74 crystals, 83 quadrupole couplings of various elements lay typically 10% from the measured ones, and within 25% four times in five, though small ones can be far off."}, "notes": ["The gradients are for atoms at rest. Vzz is the tensor's principal value of largest size. A coupling is the size of eQVzz/h, for the isotope's tabulated quadrupole moment Q (Stone, IAEA, INDC(NDS)-0833, 2021). A site's number counts its element's sites in the structure's order.", "Spin–orbit coupling is left out, which can move the gradients at and beside Sn. In our tests it moved some heavy elements' by next to nothing, and Bi's in Bi₂Se₃ by over half.", "Our tests had no ²H. Where water or a CH₃, NH₃ or NH₄ group turns, a measured coupling is an average, and can be far smaller.", "The remaining notes are on the crystal's structure and ground state.", "In a crystal of molecules, the gap in r²SCAN+rVV10 was typically 35 to 45% narrower than by G₀W₀ in our tests."], "caution": "Some of these results are doubtful; see the notes after them.", "values": {"sites": {"Sn": {"Vzz_1e21_V_per_m2": 2.81, "asymmetry": 0.76}, "Si": {"Vzz_1e21_V_per_m2": 1.11, "asymmetry": 0.89}, "C1": {"Vzz_1e21_V_per_m2": 3.01, "asymmetry": 0.09}, "C2": {"Vzz_1e21_V_per_m2": 3.02, "asymmetry": 0.04}, "C3": {"Vzz_1e21_V_per_m2": 3.15, "asymmetry": 0.1}, "C4": {"Vzz_1e21_V_per_m2": 2.98, "asymmetry": 0.12}, "C5": {"Vzz_1e21_V_per_m2": 2.95, "asymmetry": 0.14}, "C6": {"Vzz_1e21_V_per_m2": 3.06, "asymmetry": 0.05}, "C7": {"Vzz_1e21_V_per_m2": 3.09, "asymmetry": 0.1}, "C8": {"Vzz_1e21_V_per_m2": 2.89, "asymmetry": 0.2}, "C9": {"Vzz_1e21_V_per_m2": 3.17, "asymmetry": 0.07}, "C10": {"Vzz_1e21_V_per_m2": 3.07, "asymmetry": 0.15}, "C11": {"Vzz_1e21_V_per_m2": 2.96, "asymmetry": 0.09}, "C12": {"Vzz_1e21_V_per_m2": 3.02, "asymmetry": 0.2}, "C13": {"Vzz_1e21_V_per_m2": 3.03, "asymmetry": 0.15}, "C14": {"Vzz_1e21_V_per_m2": 3.09, "asymmetry": 0.1}, "C15": {"Vzz_1e21_V_per_m2": 3.04, "asymmetry": 0.17}, "C16": {"Vzz_1e21_V_per_m2": 2.98, "asymmetry": 0.06}, "C17": {"Vzz_1e21_V_per_m2": 3.09, "asymmetry": 0.11}, "C18": {"Vzz_1e21_V_per_m2": 3.08, "asymmetry": 0.17}, "H1": {"Vzz_1e21_V_per_m2": 2.83, "asymmetry": 0.06, "Vzz_axis": "towards a neighbouring C", "isotope": "2H", "quadrupole_coupling_size_MHz": 0.195, "highest_NQR_line_MHz": 0.15}, "H2": {"Vzz_1e21_V_per_m2": 2.85, "asymmetry": 0.06, "Vzz_axis": "towards a neighbouring C", "isotope": "2H", "quadrupole_coupling_size_MHz": 0.197, "highest_NQR_line_MHz": 0.15}, "H3": {"Vzz_1e21_V_per_m2": 2.84, "asymmetry": 0.07, "Vzz_axis": "towards a neighbouring C", "isotope": "2H", "quadrupole_coupling_size_MHz": 0.196, "highest_NQR_line_MHz": 0.151}, "H4": {"Vzz_1e21_V_per_m2": 2.84, "asymmetry": 0.07, "Vzz_axis": "towards a neighbouring C", "isotope": "2H", "quadrupole_coupling_size_MHz": 0.196, "highest_NQR_line_MHz": 0.151}, "H5": {"Vzz_1e21_V_per_m2": 2.81, "asymmetry": 0.07, "Vzz_axis": "towards a neighbouring C", "isotope": "2H", "quadrupole_coupling_size_MHz": 0.194, "highest_NQR_line_MHz": 0.149}, "H6": {"Vzz_1e21_V_per_m2": 2.83, "asymmetry": 0.05, "Vzz_axis": "towards a neighbouring C", "isotope": "2H", "quadrupole_coupling_size_MHz": 0.196, "highest_NQR_line_MHz": 0.149}, "H7": {"Vzz_1e21_V_per_m2": 1.4, "asymmetry": 0.03, "Vzz_axis": "towards a neighbouring Si", "isotope": "2H", "quadrupole_coupling_size_MHz": 0.097, "highest_NQR_line_MHz": 0.073}, "H8": {"Vzz_1e21_V_per_m2": 1.36, "asymmetry": 0.02, "Vzz_axis": "towards a neighbouring Si", "isotope": "2H", "quadrupole_coupling_size_MHz": 0.094, "highest_NQR_line_MHz": 0.071}, "H9": {"Vzz_1e21_V_per_m2": 2.89, "asymmetry": 0.06, "Vzz_axis": "towards a neighbouring C", "isotope": "2H", "quadrupole_coupling_size_MHz": 0.2, "highest_NQR_line_MHz": 0.153}, "H10": {"Vzz_1e21_V_per_m2": 2.84, "asymmetry": 0.06, "Vzz_axis": "towards a neighbouring C", "isotope": "2H", "quadrupole_coupling_size_MHz": 0.196, "highest_NQR_line_MHz": 0.15}, "H11": {"Vzz_1e21_V_per_m2": 2.89, "asymmetry": 0.06, "Vzz_axis": "towards a neighbouring C", "isotope": "2H", "quadrupole_coupling_size_MHz": 0.2, "highest_NQR_line_MHz": 0.153}, "H12": {"Vzz_1e21_V_per_m2": 2.9, "asymmetry": 0.06, "Vzz_axis": "towards a neighbouring C", "isotope": "2H", "quadrupole_coupling_size_MHz": 0.2, "highest_NQR_line_MHz": 0.153}, "H13": {"Vzz_1e21_V_per_m2": 2.83, "asymmetry": 0.06, "Vzz_axis": "towards a neighbouring C", "isotope": "2H", "quadrupole_coupling_size_MHz": 0.196, "highest_NQR_line_MHz": 0.15}, "H14": {"Vzz_1e21_V_per_m2": 2.89, "asymmetry": 0.06, "Vzz_axis": "towards a neighbouring C", "isotope": "2H", "quadrupole_coupling_size_MHz": 0.2, "highest_NQR_line_MHz": 0.153}, "H15": {"Vzz_1e21_V_per_m2": 1.42, "asymmetry": 0.04, "Vzz_axis": "towards a neighbouring Si", "isotope": "2H", "quadrupole_coupling_size_MHz": 0.098, "highest_NQR_line_MHz": 0.074}, "H16": {"Vzz_1e21_V_per_m2": 2.82, "asymmetry": 0.07, "Vzz_axis": "towards a neighbouring C", "isotope": "2H", "quadrupole_coupling_size_MHz": 0.195, "highest_NQR_line_MHz": 0.149}, "H17": {"Vzz_1e21_V_per_m2": 2.9, "asymmetry": 0.06, "Vzz_axis": "towards a neighbouring C", "isotope": "2H", "quadrupole_coupling_size_MHz": 0.2, "highest_NQR_line_MHz": 0.153}, "H18": {"Vzz_1e21_V_per_m2": 2.86, "asymmetry": 0.05, "Vzz_axis": "towards a neighbouring C", "isotope": "2H", "quadrupole_coupling_size_MHz": 0.198, "highest_NQR_line_MHz": 0.151}}}, "structure": {"cell": {"a": 9.543, "b": 9.631, "c": 10.403, "alpha": 72.58, "beta": 64.66, "gamma": 73.9}, "sites": [["Sn", "2i", 0.1566, 0.2065, 0.0727], ["Si", "2i", 0.2839, 0.3877, 0.1087], ["C", "2i", 0.0931, 0.7192, 0.8345], ["C", "2i", 0.0927, 0.2208, 0.802], ["C", "2i", 0.126, 0.2123, 0.6602], ["C", "2i", 0.1528, 0.5863, 0.7859], ["C", "2i", 0.181, 0.9803, 0.3465], ["C", "2i", 0.1994, 0.8039, 0.8187], ["C", "2i", 0.213, 0.9927, 0.1995], ["C", "2i", 0.2122, 0.1829, 0.8566], ["C", "2i", 0.212, 0.8443, 0.4342], ["C", "2i", 0.2759, 0.7182, 0.3754], ["C", "2i", 0.2785, 0.8654, 0.1416], ["C", "2i", 0.2801, 0.1666, 0.5712], ["C", "2i", 0.3095, 0.729, 0.2292], ["C", "2i", 0.3145, 0.5389, 0.7224], ["C", "2i", 0.3608, 0.7563, 0.7562], ["C", "2i", 0.3663, 0.1353, 0.7663], ["C", "2i", 0.4, 0.1282, 0.6242], ["C", "2i", 0.4185, 0.6243, 0.7076], ["H", "2i", 0.0281, 0.7423, 0.1301], ["H", "2i", 0.0315, 0.2414, 0.6201], ["H", "2i", 0.0736, 0.5178, 0.7964], ["H", "2i", 0.1294, 0.0773, 0.3948], ["H", "2i", 0.1573, 0.9087, 0.8535], ["H", "2i", 0.1867, 0.8366, 0.548], ["H", "2i", 0.2327, 0.5444, 0.0478], ["H", "2i", 0.2324, 0.3709, 0.2691], ["H", "2i", 0.2996, 0.6123, 0.4441], ["H", "2i", 0.305, 0.8712, 0.0278], ["H", "2i", 0.3068, 0.1608, 0.4603], ["H", "2i", 0.3606, 0.6312, 0.1829], ["H", "2i", 0.3585, 0.4355, 0.685], ["H", "2i", 0.4414, 0.8235, 0.7447], ["H", "2i", 0.4582, 0.3524, 0.0485], ["H", "2i", 0.4622, 0.106, 0.8049], ["H", "2i", 0.4556, 0.4107, 0.3429], ["H", "2i", 0.4796, 0.9061, 0.4456]], "relaxed_in": "r²SCAN+rVV10", "starting_structure": "a measured one from the Crystallography Open Database"}, "ground_state": {"method": "r²SCAN+rVV10", "program": "dft", "energy_above_hull_meV_per_atom": 226, "magnetic_order": "none"}, "notes_on_the_results": {"notes": ["Where the asymmetry is near 1, Vzz's sign and axis say little."]}, "run_times": {"this_property": ["r²SCAN+rVV10 single point with electric field gradients (76 atoms, 48 k-points): 27 s on 16 vCPUs (AMD EPYC)."]}}